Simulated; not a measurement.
{"formula": "Ba2AmTaO6", "space_group": "C2/m", "property": "relaxed structure and formation energy", "method": {"name": "r²SCAN", "program": "dft", "known_error": "On compounds of Pa to Cm in our tests, with or without rVV10, it missed over 50 measured formation enthalpies by 0.07 to 0.08 eV per atom and 147 volumes by 2.2% on average."}, "notes": ["DFT took every step of the relaxation. No distortion of lower symmetry was looked for, except any that an order of spins or orbitals brings, so the crystal may be unstable against one.", "The values with spin–orbit coupling rest on a further run, with no atom moved and the spins started along c. All the others leave it out. With Pa to Cm we haven't tested the coupling's effect on the formation energy against measurement, and it can differ much between functionals and between programs.", "The hull is built from a list of measured and predicted phases of these elements, in the same method. Most of those were relaxed by a learned potential and then loosely by DFT, which in a few left the potential's cell as it was.", "In our tests the cohesive energies of 22 transition metals missed by 0.4 eV per atom on average, and a compound carries its elements' errors in proportion.", "In our tests the cohesive energies of Th to Cm missed by up to 1 eV per atom.", "The density takes Am's mass number as 243.", "A label such as O1 counts that element's sites, in the structure's order.", "The formation energy is relative to bcc Ba, distorted double hcp Am (antiferromagnetic in r²SCAN, unlike the real metal), bcc Ta and O₂ molecules.", "Nearly all the compounds of Am from which the hull is built are copies of like elements' compounds, so a missing competing phase is likelier than usual.", "A partly filled 5f shell has several states in r²SCAN, and a calculation can end in one that is up to 0.1 eV per atom above the lowest, with another gap and another ranking of the magnetic orders. In our tests against measurement, r²SCAN bound trivalent americium too weakly, by about 0.8 eV for each Am atom, and tetravalent by 0.4. So it can make americium divalent where it really isn't.", "The moments on americium are the spins alone, without the orbital moment. In trivalent americium, the usual kind, the orbital moment cancels the spin, so americium may really have no moment.", "Americium has no stable isotope, so this crystal is radioactive.", "With spin–orbit coupling a gap in r²SCAN is usually too narrow, so it needn't be nearer the real one than the gap without.", "r²SCAN can choose the wrong magnetic order, or give one to a crystal that really has none."], "caution": "Some of these results are doubtful; see the notes after them.", "values": {"formation_energy_eV_per_atom": -3.262, "energy_above_hull_meV_per_atom": 0, "cohesive_energy_eV_per_atom": 6.4, "band_gap_eV": 0.46, "gap_is_direct": false, "least_direct_gap_eV": 0.69, "density_g_per_cm3": 8.4, "volume_Å3_per_atom": 15.7, "magnetic_order": "ferromagnetic", "kind_of_order_is_decided_in_this_method": false, "net_moment_μB_per_formula_unit": 6.0, "formation_energy_with_spin_orbit_eV_per_atom": -3.275, "band_gap_with_spin_orbit_eV": 0.31, "dimensions_of_bonding": 3, "is_polar": false, "nearest_neighbours_Å": {"Ta–O": 2.0, "Am–O": 2.31, "Ba–O": 2.71}, "neighbours": {"Ba": "11 O at 2.71 to 3.29 Å [1 more O at 3.40 Å]", "Am": "6 O (4 at 2.31 and 2 at 2.36 Å) [AmO₆ octahedron, angles 87 to 93°]", "Ta": "6 O at 2.00 Å [TaO₆ octahedron]", "O1": "1 Ta at 2.00 Å, 1 Am at 2.36 Å and 3 Ba (1 at 2.71 and 2 at 3.03 Å)", "O2": "1 Ta at 2.00 Å, 1 Am at 2.31 Å and 4 Ba at 2.80 to 3.29 Å"}, "shortest_distances_of_other_pairs_Å": {"Ba–Ta": 3.67, "Ba–Am": 3.7}, "lowest_mixture_of_other_formulas": [{"formula": "Ba4Ta2O9", "space_group": "P6_3/m", "share_of_atoms": 0.75, "formation_energy_eV_per_atom": -3.232, "structure_is_from": "the Materials Project"}, {"formula": "Am2O3", "space_group": "Ia-3", "share_of_atoms": 0.25, "formation_energy_eV_per_atom": -3.215}], "energy_above_that_mixture_meV_per_atom": -34}, "structure": {"cell": {"a": 10.499, "b": 5.994, "c": 6.104, "beta": 125.16}, "sites": [["Ba", "4i", 0.2477, 0, 0.7444], ["Am", "2a", 0, 0, 0], ["Ta", "2d", 0, 0.5, 0.5], ["O", "4i", 0.2714, 0, 0.2113], ["O", "8j", 0.0321, 0.2644, 0.3039]], "relaxed_in": "r²SCAN", "before_relaxation": {"source": "a guess, made by putting other elements into another crystal's structure, with its cell estimated from like compounds, by learned potentials and a fit to DFT's volumes", "space_group": "C2/m", "cell": {"a": 10.466, "b": 6.047, "c": 6.088, "beta": 125.25}, "sites": [["Ba", "4i", 0.2487, 0, 0.7444], ["Am", "2a", 0, 0, 0], ["Ta", "2d", 0, 0.5, 0.5], ["O", "4i", 0.2689, 0, 0.2102], ["O", "8j", 0.0317, 0.266, 0.3013]]}}, "notes_on_the_results": {"notes": ["Through its 11 O, Ba shares faces with 4 Ba, 3 Am and 3 Ta, edges with 2 Ba, 1 Am and 1 Ta, and corners with 10 Ba. Through its 6 O, Am shares faces with 6 Ba, edges with 2 Ba, and corners with 6 Ta. Through its 6 O, Ta shares faces with 6 Ba, edges with 2 Ba, and corners with 6 Am.", "Another structure of this formula, one built by analogy with a form of Ba₂LaTaO₆, in space group R-3, lies 1 meV per atom below the crystal, which counts as a tie, and has nearly the same volume.", "The relaxed crystal is itself among the listed phases, one built by analogy with a form of Ba₂CeTaO₆.", "The magnetic order is undecided, since the lowest states are too close to rank with confidence.", "The band gap is indirect, from Γ to the zone-boundary point k = (0, 0, 0.5). Both edges of the gap belong to the majority spin. The least direct gap within one spin lies at a point near k = (0.44, 0, −0.37). r²SCAN puts the filled 5f levels of americium too high and the empty ones too low, so the real gap may be much wider than r²SCAN's, as it was by 1.5 to 2 eV in our tests of three dioxides. Here k is in the reciprocal axes of the conventional cell.", "Spin–orbit coupling changes the gap by at most a third, and on average narrows the direct gaps by under a third of the least one, so the bands are taken not to be inverted by it."]}, "run_times": {"relaxation_and_ground_state": ["r²SCAN single point, 6 runs (spin-polarised): from 24 s (10 atoms, 72 k-points, light settings) to 48 s (20 atoms, 36 k-points, light settings) on 4 vCPUs (Intel Xeon), summing to 3.5 min.", "r²SCAN single point, 8 runs (spin-polarised): from 15 s (20 atoms, 48 k-points, light settings) to 1.9 min (20 atoms, 144 k-points) on 16 vCPUs (Intel Xeon), summing to 5.1 min.", "r²SCAN relaxation (10 atoms, 5×5×5 k-mesh, spin-polarised, 6 steps): 57 s on 16 vCPUs (Intel Xeon).", "r²SCAN single point with band energies, 3 runs (10 atoms, 288 k-points, spin-polarised): from 22 s (bands at 15 k-points) to 53 s (bands at 240 k-points) on 16 vCPUs (Intel Xeon), summing to 1.8 min.", "r²SCAN single point with band energies (10 atoms, 72 k-points, bands at 15 k-points, spin-polarised): 26 s on 4 vCPUs (Intel Xeon).", "r²SCAN+SOC single point with band energies, 2 runs (10 atoms, 72 k-points): 51 s (bands at 15 k-points) and 3.3 min (with a search for the band edges over many further k-points) on 16 vCPUs (Intel Xeon).", "Together these used 3.5 vCPU-hours."]}}